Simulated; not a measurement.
{"formula": "LaVO4", "space_group": "P2_1/c", "property": "point defect", "of": {"defect": "N on O's site", "site": ["O", "4e", 0.3424, 0.6054, 0.0181]}, "method": {"name": "r²SCAN supercell at one k-point, searched from several starting structures in PBEsol, corrected for its size, and set against HSE06's band edges", "program": "VASP 6.6.1, with our DFT code for the band edges and the permittivity, and pydefect 0.10.1 for the correction", "known_error": "Twenty-four acceptors' levels were 0.26 eV from measured ones on average, and mostly too deep; formation energies were 0.5 eV off for Schottky and Frenkel pairs, nearly all in halides, and a like calculation of neutral oxygen vacancies was 0.8 eV off."}, "notes": ["No charge more positive than +3 was calculated, though it may reach one, so a level may be missing, and the formation energy too high. Only the nearest neighbours are listed, so longer bonds may be left out. In such a compound of V, HSE06's gap may be too wide as well as too narrow, and the levels' depths err with it. The edges' error also passes into the formation energies of charged states, and of those with a shallow or localised carrier.", "The remaining notes are on the crystal's structure and ground state.", "A real form can lie above another if it is made at high pressure or temperature. DFT can also misrank two forms, as r²SCAN puts rutile above anatase, and hcp Co above bcc.", "In our tests on thirteen oxides of pentavalent V, the gap in r²SCAN was from 13% narrower than the measured one to 30% wider, and more often wider."], "caution": "Some of these results are doubtful; see the notes after them.", "structure": {"cell": {"a": 6.724, "b": 7.29, "c": 8.4, "beta": 125.73}, "sites": [["La", "4e", 0.1756, 0.1564, 0.2781], ["V", "4e", 0.3138, 0.6649, 0.1988], ["O", "4e", 0.1116, 0.6562, 0.6141], ["O", "4e", 0.1814, 0.0016, 0.7541], ["O", "4e", 0.3424, 0.6054, 0.0181], ["O", "4e", 0.391, 0.2202, 0.1183]], "relaxed_in": "r²SCAN", "starting_structure": "a measured one from the Crystallography Open Database"}, "values": {"host_band_gap_eV": 5.15, "stable_charges": [3, 1, -1], "further_charges_may_be_stable": true, "transition_levels": [{"charges": "+3/+1", "above_valence_band_eV": 1.79, "below_conduction_band_eV": 3.36}, {"charges": "+1/-1", "above_valence_band_eV": 2.14, "below_conduction_band_eV": 3.01}], "formation_energy_with_fermi_level_at_valence_band_top_eV": {"+3": -2.97, "+2": -1.09, "+1": 0.6, "0": 2.9, "-1": 4.89}, "formation_energy_with_fermi_level_in_mid_gap_eV": 2.31, "growth_for_these_energies": {"favours_the_defect": "most", "chemical_potentials_from_elements_at_0_K_eV": {"N": -1.03, "O": -3.25}, "in_equilibrium_with": ["N₂ gas at 1000 K and 1 bar", "solid LaVO₃"]}, "capture_of_a_carrier": {"charge_before": 0, "captures": "electron", "zero_phonon_line_eV": 3.16, "relaxation_energy_eV": 1.13, "mean_phonon_energy_meV": 66, "huang_rhys_factor": 17.1, "classical_barrier_to_nonradiative_capture_eV": 0.91, "emission_peak_if_radiative_eV": 2.03, "emission_width_at_300_K_eV": 0.7}}, "ground_state": {"method": "r²SCAN", "program": "our DFT code", "energy_above_hull_meV_per_atom": 10, "magnetic_order": "none"}, "notes_on_the_results": {"notes": ["Charges from +3 to −1 were calculated, in a supercell of 72 atoms whose images lie 9.9 Å apart. There, at one mean-value k-point, away from Γ, VASP relaxed 17 defect structures with PBEsol, and then, with r²SCAN, the best at each charge that the defect held. A relaxation stops, often at its first step in the second functional, once it is predicted to gain under 4 meV more in the first or 8 meV in the second, and that gain is counted. One that runs out of steps may have up to 50 meV left. The size correction (after Kumagai and Oba) uses a static permittivity of 13.4 to 18.7 by axis. Of three sites it is on the one that is lowest at a charge of −1, by 0.23 and 0.24 eV in PBEsol. Its other charges were started only there, and on another site its levels may differ. Of the four sites that O has, only three were calculated.", "Aligned by the mean electrostatic potential, HSE06's valence-band top lies 0.67 eV below r²SCAN's, and its conduction-band bottom 0.58 eV above r²SCAN's, whose gap is 3.90 eV with the supercell's settings. Unless it is said below, a deep level stays put while those edges move, so its depth changes by that edge's shift.", "The level (+3/+1) takes more than one electron at once, but there the charge +2 lies 0.09 eV higher, so near that a negative U isn't shown. The level (+1/−1) takes more than one electron at once (negative U), and there the charge 0 lies 0.15 eV higher.", "At a charge of −1, it has 1 V at 1.68 Å and 1 La at 2.49 Å, where O had 1 V at 1.69 Å and 1 La at 2.51 Å. At a charge of +1, it has 1 O at 1.45 Å, 1 V at 1.83 Å and 1 La at 2.53 Å, where O had 1 V at 1.69 Å and 1 La at 2.51 Å, and lies 0.8 Å off the site. At a charge of +3, it has 2 O at 1.44 Å, where O had 1 V at 1.69 Å and 1 La at 2.51 Å (of which 1 La is now 2.92 Å away and 1 V is now 2.00 Å away), and lies 1.0 Å off the site, and 2 O atoms have moved 0.8 to 0.9 Å off their sites.", "At a charge of 0 the defect can capture an electron from the conduction-band bottom, which frees 3.16 eV. The atoms then move, by 3.6 amu^½ Å in mass-weighted distance, and give 1.13 eV to phonons, so the emission peaks at 2.03 eV. Of that relaxation, 0.36 eV is the correction for the cell's size, mostly for the ions' polarisation beyond it. The motion and its forces are only those within the cell. By the forces that set off that motion, the phonons' mean energy is 66 meV, and so the Huang–Rhys factor is 17. That makes the band 0.64 eV wide at half its height in the cold, and 0.70 eV at 300 K. The two states' parabolas cross 0.91 eV up, which is the classical barrier to capture without light. Any error in HSE06's gap passes into these energies. This capture is at the level (0/−1), 1.99 eV above the valence-band top and 3.16 eV below the conduction-band bottom. That isn't among the levels above, since the state at a charge of 0 misses being stable by 0.15 eV where it comes nearest. In that state, with one unpaired electron and 64% of the atoms' spin on one N, it has 1 V at 1.77 Å and 1 La at 2.53 Å, where O had 1 V at 1.69 Å and 1 La at 2.51 Å. Stiff modes rule the phonons' mean energy, so the Huang–Rhys factor is a lower bound. The electron is taken from its band's edge, though by this method it first traps itself in this crystal, by 0.87 eV, which would lower the zero-phonon line by as much. In our tests in GaN, this method's emission peaks were 0.15 to 0.9 eV too low.", "N₂ and O₂ are taken as no richer than at 1000 K and 1 bar, and all else is at 0 K. With the Fermi level less than 0.99 eV above the valence-band top, or less than 0.26 eV below the conduction-band bottom, its energy is below zero, so it would form until it had pushed the Fermi level back.", "The remaining notes are on the crystal's structure and ground state.", "The crystal lies 10 meV per atom above another structure of this formula, one from the Materials Project in space group I4_1/amd."]}, "run_times": {"this_property": ["Our DFT code, r²SCAN single point (24 atoms, 36 k-points): 26 s on 4 vCPUs (Intel Xeon).", "Our DFT code, HSE06 single point with band energies (24 atoms, 20 k-points, bands at 3 k-points): 2.5 min on 16 vCPUs (AMD EPYC).", "Our DFT code, r²SCAN single point with band energies (24 atoms, 60 k-points, bands at 4 k-points): 11 s on 16 vCPUs (AMD EPYC).", "Our DFT code, r²SCAN DFPT Γ-point phonons, permittivity and Born charges with their ground state (24 atoms, 36 k-points, further k-points of its own for the field's response): 1.7 min on 16 vCPUs (AMD EPYC).", "pydefect, finite-size charge corrections, 25 runs: 2 to 4 s each on 4 vCPUs, summing to 57 s.", "Its runs, timed or not, include those on the perfect crystal, and any on an element, but not those behind its hull of competing phases."]}}